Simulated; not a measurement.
{"formula": "InSnSbSe", "space_group": "R3m", "property": "band gap", "method": {"name": "HSE06, without phonons or spin–orbit coupling, but for the values that name the coupling", "program": "dft", "known_error": "In our tests HSE06 closed several narrow gaps, of up to 0.3 eV, and an optical one of 0.75 eV. A zero can also be false where the real crystal has a lower symmetry."}, "notes": ["The calculation keeps the crystal's symmetry, so it could miss a gap that needs orbitals or charges to order, or atoms to pair."], "structure": {"cell": {"a": 4.888, "c": 18.296}, "sites": [["In", "3a", 0, 0, 0], ["Sn", "3a", 0, 0, 0.4709], ["Sb", "3a", 0, 0, 0.63], ["Se", "3a", 0, 0, 0.1468]], "relaxed_in": "r²SCAN+rVV10", "starting_structure": "a calculated one from the Alexandria database"}, "values": {"band_gap_eV": 0.0, "band_gap_with_spin_orbit_eV": 0.0}, "ground_state": {"method": "r²SCAN+rVV10", "program": "dft", "energy_above_hull_meV_per_atom": 110, "band_gap_eV": 0.0, "band_gap_with_spin_orbit_eV": 0.0, "magnetic_order": "none"}, "notes_on_the_results": {"notes": ["The valence and conduction bands overlap, by at least 0.36 eV.", "When HSE06 is made self-consistent with spin–orbit coupling, any gap is still under 0.05 eV.", "The remaining notes are on the crystal's structure and ground state.", "Spin–orbit coupling takes the ground state's density of states at the Fermi level from 0.06 to 0.03 per eV per atom."]}, "run_times": {"this_property": ["HSE06 single point with band energies (4 atoms, 196 k-points, bands at 2 k-points): 31 s on 16 vCPUs (AMD EPYC).", "HSE06+SOC single point with band energies (4 atoms, 196 k-points, bands at 1 k-point): 2.5 min on 16 vCPUs (AMD EPYC).", "Together these used 48 vCPU-minutes."]}}